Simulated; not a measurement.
{"formula": "Bi2Ga4O9", "space_group": "Pbam", "property": "relaxed structure and formation energy", "method": {"name": "r²SCAN", "program": "dft", "known_error": "On oxides and halides in our tests, it missed measured formation enthalpies by 0.07 eV per atom and volumes by 1% on average. Its competing phases and elements may have used one too. Put on one zero, their energies agreed within 0.13 meV per atom in nine of ten, but about one magnetic run in fifty ended in another state."}, "notes": ["The values with spin–orbit coupling rest on a further run, with no atom moved. All the others leave it out. In our tests on four compounds of Pb, formation energies lay 0.12 eV per atom below measured enthalpies on average without the coupling, and 0.03 below with it.", "The hull is built from a list of measured and predicted phases of these elements, in the same method. Most of those were relaxed by a learned potential and then loosely by DFT, which in a few left the potential's cell as it was.", "Without spin–orbit coupling, which lowers free atoms of Tl, Pb, Bi and Po, the cohesive energy is too high.", "A label such as Ga1 counts that element's sites, in the structure's order.", "The formation energy is relative to rhombohedral Bi, α-Ga and O₂ molecules.", "With spin–orbit coupling a gap in r²SCAN is usually too narrow, so it needn't be nearer the real one than the gap without."], "caution": "Some of these results are doubtful; see the notes after them.", "values": {"formation_energy_eV_per_atom": -1.841, "energy_above_hull_meV_per_atom": 0, "cohesive_energy_eV_per_atom": 4.61, "band_gap_eV": 3.43, "gap_is_direct": false, "least_direct_gap_eV": 3.45, "density_g_per_cm3": 7.14, "volume_Å3_per_atom": 13.03, "magnetic_order": "none", "formation_energy_with_spin_orbit_eV_per_atom": -1.783, "band_gap_with_spin_orbit_eV": 3.27, "least_direct_gap_with_spin_orbit_eV": 3.31, "dimensions_of_bonding": 3, "is_polar": false, "nearest_neighbours_Å": {"Ga–O": 1.8, "Bi–O": 2.14}, "neighbours": {"Bi": "6 O (4 at 2.14 to 2.44 and 2 at 3.00 Å) [4 more O at 3.56 to 3.57 Å]", "Ga1": "6 O (2 at 1.93 and 4 at 2.01 Å) [GaO₆ octahedron, angles 81 to 97°]", "Ga2": "4 O (1 at 1.80, 1 at 1.84 and 2 at 1.87 Å) [GaO₄ tetrahedron, angles 105 to 113°]", "O1": "2 Ga at 1.80 Å (180° apart)", "O2": "2 Ga at 2.01 Å and 2 Bi at 2.18 and 2.44 Å", "O3": "3 Ga (1 at 1.84 and 2 at 1.93 Å)", "O4": "2 Ga at 1.87 and 2.01 Å and 2 Bi at 2.14 and 3.00 Å"}, "shortest_distances_of_other_pairs_Å": {"Ga–Ga": 2.86, "Bi–Ga": 3.32, "Bi–Bi": 3.97}, "lowest_mixture_of_other_formulas": [{"formula": "BiGaO3", "space_group": "Pcca", "share_of_atoms": 0.667, "formation_energy_eV_per_atom": -1.686, "structure_is_from": "the Materials Project"}, {"formula": "Ga2O3", "space_group": "C2/m", "share_of_atoms": 0.333, "formation_energy_eV_per_atom": -2.087, "structure_is_from": "the Materials Project"}], "energy_above_that_mixture_meV_per_atom": -21}, "measured": ["Measured at 300 K: a = 7.930 Å, b = 8.305 Å and c = 5.898 Å (Liu et al., Inorganic Chemistry, 2015; COD 4342602). The relaxed volume is 0.7% larger. In the measured cell, the relaxed fractional coordinates put every atom within 0.04 Å of its measured place.", "The measured bulk modulus is 102 ± 8 GPa, by x-ray diffraction under pressure, on a powder (López-de-la-Torre et al., Journal of Solid State Chemistry, 2009).", "The measured highest infrared-active phonon that isn't an LO mode is 851 cm⁻¹, by infrared absorption, on a powder (Rüscher et al., Diffusion Fundamentals, 2010).", "The measured refractive index is 2.113, for light polarised along a, for 580 nm light, by the prism method, on a single crystal (Ottinger et al., Acta Crystallographica Section A, 2010). In this crystal's measurements the axes have been renamed where needed, so that they should be the calculated cell's. The papers may name them otherwise.", "The measured refractive index is 2.172, for light polarised along b, for 580 nm light, by the prism method, on a single crystal (Ottinger et al., Acta Crystallographica Section A, 2010). In this crystal's measurements the axes have been renamed where needed, so that they should be the calculated cell's. The papers may name them otherwise.", "The measured refractive index is 2.089, for light polarised along c, for 580 nm light, by the prism method, on a single crystal (Ottinger et al., Acta Crystallographica Section A, 2010). In this crystal's measurements the axes have been renamed where needed, so that they should be the calculated cell's. The papers may name them otherwise.", "The measured quadrupole coupling of its Bi atoms is 608.3 MHz, for ²⁰⁹Bi, at 77 K, by nuclear quadrupole resonance, on a powder (Kravchenko et al., Zeitschrift für Naturforschung A, 1998).", "The measured asymmetry of the field gradient of its Bi atoms is 0.059, at 77 K, by ²⁰⁹Bi nuclear quadrupole resonance, on a powder (Kravchenko et al., Zeitschrift für Naturforschung A, 1998).", "The measured elastic constants include C₁₁ = 143.4 GPa, C₁₂ = 74.2 GPa, C₁₃ = 62.2 GPa, C₃₃ = 224.5 GPa, C₄₄ = 68.4 GPa and C₆₆ = 76.6 GPa, at 295 K, by resonant ultrasound spectroscopy, on a single crystal (Krenzel et al., International Journal of Materials Research, 2012). In this crystal's measurements the axes have been renamed where needed, so that they should be the calculated cell's. The papers may name them otherwise.", "Measured: band gap 2.75 eV (powder).", "Measured: volume 13.00 Å³/atom (diffraction).", "Measured: volume 11.52 Å³/atom (293 K, diffraction).", "Measured: volume 12.65 Å³/atom (293 K, diffraction)."], "structure": {"cell": {"a": 7.965, "b": 8.311, "c": 5.906}, "sites": [["Bi", "4g", 0.1748, 0.3297, 0], ["Ga", "4e", 0, 0, 0.2582], ["Ga", "4h", 0.1492, 0.6632, 0.5], ["O", "2d", 0, 0.5, 0.5], ["O", "4g", 0.1473, 0.0685, 0], ["O", "4h", 0.1321, 0.0927, 0.5], ["O", "8i", 0.1301, 0.7929, 0.2433]], "relaxed_in": "r²SCAN", "before_relaxation": {"source": "a calculated one from the Materials Project", "space_group": "Pnma", "cell": {"a": 8.532, "b": 11.999, "c": 7.822}, "sites": [["Bi", "8d", 0.1783, 0.018, 0.1703], ["Ga", "4c", 0.1796, 0.25, 0.8646], ["Ga", "4c", 0.3498, 0.25, 0.3516], ["Ga", "8d", 0.0039, 0.1285, 0.5159], ["O", "4c", 0.0456, 0.25, 0.0495], ["O", "4c", 0.0798, 0.25, 0.6545], ["O", "4c", 0.401, 0.25, 0.1173], ["O", "8d", 0.0609, 0.5087, 0.6557], ["O", "8d", 0.2024, 0.6169, 0.3592], ["O", "8d", 0.221, 0.1244, 0.3954]]}}, "notes_on_the_results": {"notes": ["DFT reaches this structure both by itself and after a learned potential has taken the relaxation's first steps. No distortion of lower symmetry was looked for, except any that an order of spins or orbitals brings, so the crystal may be unstable against one.", "The crystal's relaxation began in space group Pnma with 60 atoms in the primitive cell, and ended within 0.03 Å of the higher symmetry of space group Pbam.", "Through its 6 O, Bi shares edges with 2 Bi and 4 Ga, and corners with 2 Bi (Bi–O–Bi 139°) and 4 Ga. Through its 6 O, Ga1 shares edges with 4 Bi and 2 Ga, and corners with 4 Ga (Ga–O–Ga 120 to 130°). Through its 4 O, Ga2 shares corners with 4 Bi and 5 Ga (Ga–O–Ga 120 to 180°).", "No other structure of this formula was found to lie lower.", "The relaxed crystal is itself among the listed phases, one from the Materials Project, and the Materials Project or the COD lists a sample in its space group.", "No moments survive from a start with parallel spins.", "The band gap is indirect, from a point near k = (0, 0.22, 0) to the zone-boundary point k = (0, 0, 0.5). The least direct gap lies at the zone-boundary point k = (0, 0, 0.5). Here k is in the reciprocal axes of the conventional cell.", "Its band edges weren't searched for again with spin–orbit coupling, so its gap with that may be too wide.", "Without spin–orbit coupling, a wide gap in r²SCAN of an oxide of Bi is typically within about 10% of the measured edge of absorption."]}, "run_times": {"relaxation_and_ground_state": ["The learned potential PET-MAD, first guess at the structure, which DFT may not use (60 atoms): 15 s on 4 vCPUs (Intel Xeon).", "r²SCAN single point, 3 runs: from 19 s (30 atoms, 120 k-points) to 25 s (60 atoms, 18 k-points, spin-polarised) on 16 vCPUs, summing to 65 s.", "r²SCAN single point, 2 runs (30 atoms): 18 s (16 k-points) and 30 s (24 k-points, spin-polarised) on 4 vCPUs (AMD EPYC).", "r²SCAN relaxation, 4 runs: from 8 s (30 atoms, 24 k-points, 2 steps) to 40 s (60 atoms, 72 k-points, 2 steps) on 16 vCPUs, summing to 1.7 min.", "r²SCAN single point with band energies, 2 runs (30 atoms, 24 k-points): 8 s (bands at 29 k-points) and 14 s (bands at 56 k-points) on 16 vCPUs (AMD EPYC).", "r²SCAN+SOC single point with band energies (30 atoms, 16 k-points, bands at 15 k-points): 28 s on 16 vCPUs (AMD EPYC).", "Together these used 62 vCPU-minutes."]}}